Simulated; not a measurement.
{"series": "Monolayers with Re on the site of a cation beside F on the site of an anion", "what_changes": "the host", "about": "These values are gathered from the members' own records, and the series may have further members that aren't given here. A pair of members is compared in the methods that have both. The methods disagree on it if two put it in opposite orders, each by more than any stated margin, and it's otherwise too close to tell if one is within that margin. Signs are counted likewise. A percentage is null where the mean size is within the margin. Agreement between methods doesn't show that they're right.", "quantities": [{"quantity": "the neutral defect's formation energy, with every element from its own phase, in eV", "methods_and_checks": ["Plane-wave DFT, of single defects or pairs in free-standing monolayers, in cells of 72 to 252 sites at Γ, with no spin–orbit coupling. Each charge's lowest shape and spin was searched for, and charged cells are corrected to a lone defect. HSE06, r²SCAN+rVV10 and rev-vdW-DF2 are relaxed on their own lattices. The screened hybrid, whose exact exchange follows the sheet's screening, is a single point on HSE06's structure. X_Y is X on a site of Y, v a vacancy, ad an adatom and i an interstitial. The levels missed their lab check, by about 15% of the gap against 12 that were measured on substrates, and ordered those no better than chance. HSE06's type of doping was right in 24 of 26 cases. No formation energy was checked against a measurement."], "members": [{"member": "Re_Mo–F_S in MoS₂", "note": "Its reservoir is a metal that HSE06 suits poorly.", "HSE06": 0.81, "r²SCAN+rVV10": 0.61, "rev-vdW-DF2": 0.7}, {"member": "Re_W–F_Se in WSe₂", "note": "Its reservoir is a metal that HSE06 suits poorly.", "HSE06": 0.41, "r²SCAN+rVV10": 0.13, "rev-vdW-DF2": 0.18}, {"member": "Re_Mo–F_Se in MoSe₂", "note": "Its reservoir is a metal that HSE06 suits poorly.", "HSE06": 0.74, "r²SCAN+rVV10": 0.49, "rev-vdW-DF2": 0.5}, {"member": "Re_Mo–F_Te in MoTe₂", "note": "Its reservoir is a metal that HSE06 suits poorly.", "HSE06": 0.28, "r²SCAN+rVV10": -0.02, "rev-vdW-DF2": 0.02}], "agreement": {"margin": 0.1, "all methods": {"on_each_member's_sign": {"agree": 3, "disagree": 0, "too_close_to_tell": 1}, "on_each_pair's_order": {"agree": 5, "disagree": 0, "too_close_to_tell": 1}}, "r²SCAN+rVV10 against HSE06": {"on_each_member's_sign": {"agree": 3, "disagree": 0, "too_close_to_tell": 1}, "on_each_pair's_order": {"agree": 5, "disagree": 0, "too_close_to_tell": 1}, "mean_difference": -0.258, "mean_absolute_difference_as_percent_of_the_mean_size": 46.0, "mean_absolute_difference_in_changes_between_members_as_percent_of_their_mean_size": 17.2}, "rev-vdW-DF2 against HSE06": {"on_each_member's_sign": {"agree": 3, "disagree": 0, "too_close_to_tell": 1}, "on_each_pair's_order": {"agree": 5, "disagree": 0, "too_close_to_tell": 1}, "mean_difference": -0.21, "mean_absolute_difference_as_percent_of_the_mean_size": 37.5, "mean_absolute_difference_in_changes_between_members_as_percent_of_their_mean_size": 24.0}}}, {"quantity": "the (+1/0) level, in eV above the middle of each method's own gap", "methods_and_checks": ["Plane-wave DFT, of single defects or pairs in free-standing monolayers, in cells of 72 to 252 sites at Γ, with no spin–orbit coupling. Each charge's lowest shape and spin was searched for, and charged cells are corrected to a lone defect. HSE06, r²SCAN+rVV10 and rev-vdW-DF2 are relaxed on their own lattices. The screened hybrid, whose exact exchange follows the sheet's screening, is a single point on HSE06's structure. X_Y is X on a site of Y, v a vacancy, ad an adatom and i an interstitial. The levels missed their lab check, by about 15% of the gap against 12 that were measured on substrates, and ordered those no better than chance. HSE06's type of doping was right in 24 of 26 cases. No formation energy was checked against a measurement."], "members": [{"member": "Re_Mo–F_S in MoS₂", "note": "HSE06's gap is 2.22 eV.", "HSE06": -0.23, "screened hybrid": -0.19, "r²SCAN+rVV10": -0.22, "rev-vdW-DF2": -0.35}, {"member": "Re_W–F_Se in WSe₂", "note": "HSE06's gap is 2.08 eV.", "HSE06": -0.44, "screened hybrid": -0.38, "r²SCAN+rVV10": -0.38, "rev-vdW-DF2": -0.52}, {"member": "Re_Mo–F_Se in MoSe₂", "note": "HSE06's gap is 1.98 eV.", "HSE06": -0.24, "screened hybrid": -0.18, "r²SCAN+rVV10": -0.19, "rev-vdW-DF2": -0.34}, {"member": "Re_Mo–F_Te in MoTe₂", "note": "HSE06's gap is 1.57 eV.", "HSE06": -0.19, "screened hybrid": -0.14, "r²SCAN+rVV10": -0.17, "rev-vdW-DF2": -0.27}], "agreement": {"margin": 0.1, "all methods": {"on_each_member's_sign": {"agree": 4, "disagree": 0}, "on_each_pair's_order": {"agree": 3, "disagree": 0, "too_close_to_tell": 3}}, "screened hybrid against HSE06": {"on_each_member's_sign": {"agree": 4, "disagree": 0}, "on_each_pair's_order": {"agree": 3, "disagree": 0, "too_close_to_tell": 3}, "mean_difference": 0.0525, "mean_absolute_difference_as_percent_of_the_mean_size": 19.1, "mean_absolute_difference_in_changes_between_members_as_percent_of_their_mean_size": 9.2}, "r²SCAN+rVV10 against HSE06": {"on_each_member's_sign": {"agree": 4, "disagree": 0}, "on_each_pair's_order": {"agree": 3, "disagree": 0, "too_close_to_tell": 3}, "mean_difference": 0.035, "mean_absolute_difference_as_percent_of_the_mean_size": 12.7, "mean_absolute_difference_in_changes_between_members_as_percent_of_their_mean_size": 23.7}, "rev-vdW-DF2 against HSE06": {"on_each_member's_sign": {"agree": 4, "disagree": 0}, "on_each_pair's_order": {"agree": 3, "disagree": 0, "too_close_to_tell": 3}, "mean_difference": -0.095, "mean_absolute_difference_as_percent_of_the_mean_size": 34.5, "mean_absolute_difference_in_changes_between_members_as_percent_of_their_mean_size": 18.4}}}, {"quantity": "the (0/-1) level, in eV above the middle of each method's own gap", "methods_and_checks": ["Plane-wave DFT, of single defects or pairs in free-standing monolayers, in cells of 72 to 252 sites at Γ, with no spin–orbit coupling. Each charge's lowest shape and spin was searched for, and charged cells are corrected to a lone defect. HSE06, r²SCAN+rVV10 and rev-vdW-DF2 are relaxed on their own lattices. The screened hybrid, whose exact exchange follows the sheet's screening, is a single point on HSE06's structure. X_Y is X on a site of Y, v a vacancy, ad an adatom and i an interstitial. The levels missed their lab check, by about 15% of the gap against 12 that were measured on substrates, and ordered those no better than chance. HSE06's type of doping was right in 24 of 26 cases. No formation energy was checked against a measurement."], "members": [{"member": "Re_Mo–F_S in MoS₂", "note": "HSE06's gap is 2.22 eV.", "HSE06": 1.26, "screened hybrid": 1.29}, {"member": "Re_W–F_Se in WSe₂", "note": "HSE06's gap is 2.08 eV.", "HSE06": 1.05, "screened hybrid": 1.04, "r²SCAN+rVV10": 1.01, "rev-vdW-DF2": 1.01}, {"member": "Re_Mo–F_Se in MoSe₂", "note": "HSE06's gap is 1.98 eV.", "HSE06": 0.98, "screened hybrid": 1.06, "r²SCAN+rVV10": 0.99}, {"member": "Re_Mo–F_Te in MoTe₂", "note": "HSE06's gap is 1.57 eV.", "HSE06": 0.54, "screened hybrid": 0.68, "r²SCAN+rVV10": 0.65, "rev-vdW-DF2": 0.73}], "agreement": {"margin": 0.1, "all methods": {"on_each_member's_sign": {"agree": 4, "disagree": 0}, "on_each_pair's_order": {"agree": 5, "disagree": 0, "too_close_to_tell": 1}}, "screened hybrid against HSE06": {"on_each_member's_sign": {"agree": 4, "disagree": 0}, "on_each_pair's_order": {"agree": 5, "disagree": 0, "too_close_to_tell": 1}, "mean_difference": 0.06, "mean_absolute_difference_as_percent_of_the_mean_size": 6.8, "mean_absolute_difference_in_changes_between_members_as_percent_of_their_mean_size": 22.4}, "r²SCAN+rVV10 against HSE06": {"on_each_member's_sign": {"agree": 3, "disagree": 0}, "on_each_pair's_order": {"agree": 2, "disagree": 0, "too_close_to_tell": 1}, "mean_difference": 0.0267, "mean_absolute_difference_as_percent_of_the_mean_size": 6.2, "mean_absolute_difference_in_changes_between_members_as_percent_of_their_mean_size": 29.4}, "rev-vdW-DF2 against HSE06": {"on_each_member's_sign": {"agree": 2, "disagree": 0}, "on_each_pair's_order": {"agree": 1, "disagree": 0}, "mean_difference": 0.075, "mean_absolute_difference_as_percent_of_the_mean_size": 14.5, "mean_absolute_difference_in_changes_between_members_as_percent_of_their_mean_size": 45.1}}}]}